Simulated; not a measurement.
{"formula": "La2Pd4BiSb3", "space_group": "P-4m2", "property": "relaxed structure and formation energy", "method": {"name": "r²SCAN", "program": "our DFT code", "known_error": "On compounds other than oxides and halides in our tests, it missed measured formation enthalpies by 0.06 eV per atom and volumes by 1.6% on average. Its competing phases and elements may have used any of our builds. Put on one zero, their energies agreed within 0.13 meV per atom in nine of ten, but about one magnetic run in fifty ended in another state."}, "notes": ["A learned potential took the relaxation's first steps, and DFT finished it. No distortion of lower symmetry was looked for, except any that an order of spins or orbitals brings, so the crystal may be unstable against one.", "The values with spin–orbit coupling rest on a further run, with no atom moved. All the others leave it out. In our tests on six compounds, our DFT code and VASP differed by 0.01 eV per atom on average in the coupling's effect on the formation energy.", "The hull is built from a list of measured and predicted phases of these elements, in the same method. Most of those were relaxed by a learned potential and then loosely by DFT, which in a few left the potential's cell as it was.", "In our tests the cohesive energies of 22 transition metals missed by 0.4 eV per atom on average, and a compound carries its elements' errors in proportion.", "Without spin–orbit coupling, which lowers free atoms of Tl, Pb, Bi and Po, the cohesive energy is too high.", "The states at the Fermi level are averaged over about 0.1 eV.", "A label such as Pd1 counts that element's sites, in the structure's order.", "Our list of phases has no other structure of this formula, so none was compared."], "structure": {"cell": {"a": 4.684, "c": 10.687}, "sites": [["La", "2g", 0, 0.5, 0.2334], ["Pd", "1a", 0, 0, 0], ["Pd", "1b", 0.5, 0.5, 0], ["Pd", "2g", 0, 0.5, 0.6328], ["Bi", "1c", 0.5, 0.5, 0.5], ["Sb", "1d", 0, 0, 0.5], ["Sb", "2g", 0, 0.5, 0.8749]], "relaxed_in": "r²SCAN", "before_relaxation": {"source": "a calculated one from the Alexandria database", "space_group": "P-4m2", "cell": {"a": 4.657, "c": 10.969}, "sites": [["La", "2g", 0, 0.5, 0.2304], ["Pd", "1a", 0, 0, 0], ["Pd", "1b", 0.5, 0.5, 0], ["Pd", "2g", 0, 0.5, 0.6373], ["Bi", "1c", 0.5, 0.5, 0.5], ["Sb", "1d", 0, 0, 0.5], ["Sb", "2g", 0, 0.5, 0.8741]]}}, "values": {"formation_energy_eV_per_atom": -0.903, "energy_above_hull_meV_per_atom": 15, "cohesive_energy_eV_per_atom": 4.32, "band_gap_eV": 0.0, "states_at_fermi_level_per_eV_per_atom": 0.44, "unenhanced_sommerfeld_coefficient_mJ_per_K2_per_mol_of_atoms": 1.03, "density_g_per_cm3": 9.05, "volume_Å3_per_atom": 23.44, "magnetic_order": "none", "formation_energy_with_spin_orbit_eV_per_atom": -0.888, "band_gap_with_spin_orbit_eV": 0.0, "states_at_fermi_level_with_spin_orbit_per_eV_per_atom": 0.44, "dimensions_of_bonding": 3, "is_polar": false, "nearest_neighbours_Å": {"Pd–Sb": 2.59, "Pd–Bi": 2.74, "La–Pd": 3.42}, "neighbours": {"La": "8 Pd (4 at 3.42 and 4 at 3.61 Å), 6 Sb (4 at 3.51 and 2 at 3.69 Å) and 2 Bi at 3.69 Å [1 more Sb at 3.83 Å]", "Pd1 and Pd2": "4 Sb at 2.70 Å, 4 Pd at 3.31 Å and 4 La at 3.42 Å", "Pd3": "3 Sb (1 at 2.59 and 2 at 2.74 Å), 2 Bi at 2.74 Å and 4 La at 3.61 Å", "Bi": "4 Pd at 2.74 Å, 4 Sb at 3.31 Å and 4 La at 3.69 Å [distorted cuboctahedron]", "Sb1": "4 Pd at 2.74 Å, 4 Bi at 3.31 Å and 4 La at 3.69 Å [distorted cuboctahedron]", "Sb2": "5 Pd (1 at 2.59 and 4 at 2.70 Å) and 4 La at 3.51 Å [1 more La at 3.83 Å]"}, "lowest_mixture_of_other_formulas": [{"formula": "La3Pd6Sb5", "space_group": "Pmmn", "share_of_atoms": 0.7, "formation_energy_eV_per_atom": -0.994, "structure_is_by_analogy": true}, {"formula": "PdBi2", "space_group": "Fm-3m", "share_of_atoms": 0.15, "formation_energy_eV_per_atom": -0.214, "structure_is_from": "Alexandria"}, {"formula": "LaPdSb", "space_group": "P6_3/mmc", "share_of_atoms": 0.15, "formation_energy_eV_per_atom": -1.268, "structure_is_from": "the Materials Project"}], "energy_above_that_mixture_meV_per_atom": 15}, "notes_on_the_results": {"notes": ["The formation energy is relative to double hcp La, fcc Pd (ferromagnetic in r²SCAN, unlike the real metal; the moments lower that metal by about 10 meV per Pd atom), rhombohedral Bi and rhombohedral Sb.", "The PdBi₂ in the mixture lies 18 meV per atom below a measured form, which is in space group C2/m (COD 9012855).", "No lower state came from starting with parallel spins."]}, "run_times": {"relaxation_and_ground_state": ["The learned potential PET-MAD, first guess at the structure, which DFT may not use (10 atoms): 14 s on 4 vCPUs (AMD EPYC).", "Our DFT code, r²SCAN single point, 5 runs (10 atoms): from 18 s (75 k-points, spin-polarised) to 48 s (384 k-points) on 4 vCPUs (Intel Xeon), summing to 2.5 min.", "Our DFT code, r²SCAN relaxation (10 atoms, 192 k-points, 6 steps): 17 s on 16 vCPUs (Intel Xeon).", "Our DFT code, r²SCAN single point with band energies (10 atoms, 196 k-points, bands at 111 k-points): 14 s on 16 vCPUs (Intel Xeon).", "Our DFT code, r²SCAN single point with density of states (10 atoms, 72 k-points, 576-point k-mesh for the density of states): 27 s on 4 vCPUs (Intel Xeon).", "Our DFT code, r²SCAN+SOC single point with density of states (10 atoms, 72 k-points, 576-point k-mesh for the density of states): 2.0 min on 16 vCPUs (Intel Xeon).", "Together these used 53 vCPU-minutes."]}}